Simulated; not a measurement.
{"formula": "C10H18CaO5", "space_group": "P-1", "property": "band gap", "method": {"name": "HSE06, without phonons or spin–orbit coupling, but for the values that name the coupling", "program": "dft"}, "notes": ["Coordinates of k are in the reciprocal axes of the conventional cell."], "caution": "The crystal's structure or ground state is in some doubt; see the notes after the results.", "structure": {"cell": {"a": 5.872, "b": 6.712, "c": 15.573, "alpha": 71.84, "beta": 85.34, "gamma": 81.05}, "sites": [["Ca", "2i", 0.0998, 0.2734, 0.4488], ["H", "2i", -0.0437, 0.858, 0.2069], ["H", "2i", 0.0324, 0.759, 0.8929], ["H", "2i", -0.0077, 0.8116, 0.049], ["H", "2i", 0.0743, 0.7113, 0.7356], ["H", "2i", 0.2036, 0.5154, 0.9378], ["H", "2i", 0.1394, 0.618, 0.2493], ["H", "2i", 0.166, 0.569, 0.0937], ["H", "2i", 0.2379, 0.4653, 0.7813], ["H", "2i", 0.2368, 1.0496, 0.2554], ["H", "2i", 0.3165, 0.9425, 0.9411], ["H", "2i", 0.3617, 0.8879, 0.7862], ["H", "2i", 0.2743, 0.9981, 0.0963], ["H", "2i", 0.4206, 0.8096, 0.2929], ["H", "2i", 0.3688, 0.374, 0.5691], ["H", "2i", 0.5297, 0.643, 0.8305], ["H", "2i", 0.4885, 0.699, 0.9856], ["H", "2i", 0.4511, 0.7565, 0.1393], ["H", "2i", 0.4681, 0.7042, 0.5014], ["C", "2i", 0.1226, 0.8265, 0.3753], ["C", "2i", 0.2116, 0.6851, 0.9064], ["C", "2i", 0.1375, 0.7883, 0.218], ["C", "2i", 0.172, 0.7388, 0.062], ["C", "2i", 0.2511, 0.6345, 0.7513], ["C", "2i", 0.2391, 0.8785, 0.2827], ["C", "2i", 0.309, 0.7728, 0.9726], ["C", "2i", 0.3515, 0.7189, 0.8176], ["C", "2i", 0.2704, 0.8278, 0.1275], ["C", "2i", 0.3881, 0.6575, 0.6628], ["O", "2i", 0.0906, 0.6378, 0.4158], ["O", "2i", 0.0587, 0.9705, 0.4121], ["O", "2i", 0.2865, 0.6279, 0.5988], ["O", "2i", 0.4053, 0.2572, 0.5434], ["O", "2i", 0.4103, 0.3017, 0.3436]], "relaxed_in": "r²SCAN+rVV10", "starting_structure": "a measured one from the Crystallography Open Database"}, "values": {"band_gap_eV": 7.0, "gap_type": "indirect, but nearly direct", "valence_top_at": "zone-boundary point k = (0, 0.5, 0.5)", "conduction_bottom_at": "zone-boundary point k = (0.5, 0.5, 0.5)", "least_direct_gap_eV": 7.03, "least_direct_gap_at": "zone-boundary point k = (0.5, 0.5, 0)", "band_gap_with_spin_orbit_eV": 6.99}, "ground_state": {"method": "r²SCAN+rVV10", "program": "dft", "energy_above_hull_meV_per_atom": 56, "band_gap_eV": 5.66, "magnetic_order": "none"}, "notes_on_the_results": {"notes": ["The gap with spin–orbit coupling is HSE06's, less the 0.01 eV that the coupling takes from the gap in r²SCAN on this structure.", "The remaining notes are on the crystal's structure and ground state.", "The crystal's relaxation moved far from the starting structure.", "Its volume ends 7% smaller than in the measured structure from which it began."], "on_the_method": {"known_error": "In our tests on 19 crystals other than halides to which it gave over 6 eV, HSE06 missed the measured gap, mostly an edge of absorption, by 0.65 eV on average, and was usually too narrow."}}, "run_times": {"this_property": ["HSE06 single point with band energies (68 atoms, 12 k-points, bands at 6 k-points): 41 s on 16 vCPUs (AMD EPYC).", "r²SCAN single point, 2 runs (68 atoms): 20 s (18 k-points) and 22 s (72 k-points) on 16 vCPUs.", "r²SCAN single point with band energies, 2 runs (68 atoms, 18 k-points): 19 s (bands at 38 k-points) and 27 s (bands at 83 k-points) on 16 vCPUs (AMD EPYC).", "r²SCAN+SOC single point with band energies (68 atoms, 18 k-points, with a search for the band edges over many further k-points): 36 s on 16 vCPUs (AMD EPYC).", "Together these used 44 vCPU-minutes.", "Of these, the runs added for a study of the band edges with spin–orbit coupling (methods run: r²SCAN, r²SCAN+SOC) used 33 vCPU-minutes.", "A calculation may also rest on runs that weren't added for it."]}}